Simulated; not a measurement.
{"material": "NiAl(110) on WC-ended W₂C(110) (ζ-Fe₂N structure)", "family": "metal films on conducting carbides and nitrides", "design": {"metal": "NiAl(110)", "substrate": "W2C(110):WC"}, "interface": "NiAl(110) on WC-ended W₂C(110) (ζ-Fe₂N structure)", "metal_structure": "caesium chloride", "model": "A clean film on a clean face, at 0 K. It is strained to a common cell with at least six of its atoms to a layer, and never to a smaller one or a multiple of that, even where the two lattices match, so it usually meets the face at many different sites. The work of adhesion is the work to part them, or twice the metal's surface energy if that is less. The contact angle follows from it by the Young–Dupré equation.", "method": "r²SCAN+rVV10 with PAW at 450 eV, in the DFT code. The learned potential PET-MAD searched for the face's reconstruction and the film's placing, and DFT relaxed the lowest that it found, with the ceramic's lower half held and the film's outer layers rigid. There is no dipole correction. Each material's crystal and surface energy, and an insulator's band edges, were calculated once beforehand, and aren't among this design's timed runs.", "check_against_measurements": {"summary": "The work of adhesion was compared with published wetting, mostly read at second hand (Samsonov 1980, Xiao 1996, Nicholas 1998, Frage 2002, and others). Nearly all is of liquid drops, whose works were divided by 0.78, the median ratio of the liquids' measured tensions to the calculated surface energies. Only six pairs on these crystals were scored, too few for a verdict. Changes between Ag, Cu, Co and Ni on TiN were 0.89 J/m² off, against 1.68 for predicting none. The one change of substrate was 2.7 J/m² off, against a single doubtful angle for Co on ZrN, so the least change is supported only for a change of metal. On TiN and TiC, Ag, Cu, Co and Sn came out 0.5 to 1.2 J/m² too high. Pairs that reacted in the laboratory or were disputed were left out, though some are allowed here, such as Co on TiC. The angle was not scored, and the height is unchecked. Those six are all on the rock salt structure. Two that were found later, Cu on Mo₂C and Ag on Ti₂SnC, were missed by 0.1 and 0.2 J/m². The second was calculated to wet fully, so its value is just twice silver's surface energy. The other structures are unchecked, as are films of Sb, Bi and compounds.", "properties": {"work of adhesion": {"bar": "missed, with an error in a change of 1.30 J/m² where at most 0.45 was allowed, on 4 independent changes where 8 were needed", "least_change_taken_as_resolved": "1.5 J/m²"}}}, "warnings": ["This face's ending names its highest atoms, or an ionic crystal's highest cation, which needn't make up its whole outer plane.", "The film is perfectly ordered, and none of its elements is let gather at a face. Its contact angle is only formal."], "work_of_adhesion_J_per_m2": 3.51, "work_to_part_J_per_m2": 3.51, "work_to_part_before_sides_relax_J_per_m2": 4.32, "work_to_part_by_PET_MAD_J_per_m2": 2.93, "given_back_as_sides_relax_J_per_m2": {"film": 0.47, "ceramic": 0.34}, "contact_angle_degrees": 41, "metal_surface_energy_J_per_m2": 2.0, "ceramic_surface_energy_mean_of_both_faces_J_per_m2": 3.34, "first_layer_above_highest_ceramic_atom_angstrom": 1.48, "first_layer_to_nearest_ceramic_atom": {"Al–W": {"least_angstrom": 2.52, "mean_angstrom": 2.72, "film_atoms": 10, "film_atoms_near_the_least": 7, "near_means_within_angstrom": 0.35}, "Al–C": {"least_angstrom": 2.06, "mean_angstrom": 2.42, "film_atoms": 10, "film_atoms_near_the_least": 7, "near_means_within_angstrom": 0.35}, "Ni–W": {"least_angstrom": 2.38, "mean_angstrom": 2.59, "film_atoms": 10, "film_atoms_near_the_least": 8, "near_means_within_angstrom": 0.35}, "Ni–C": {"least_angstrom": 1.9, "mean_angstrom": 2.42, "film_atoms": 10, "film_atoms_near_the_least": 6, "near_means_within_angstrom": 0.35}}, "in_the_top_angstrom_of_a_cell_of_the_bare_face": "2 C and 2 W", "area_angstrom2": 119.7, "film_principal_strains": [0.0678, -0.0292], "angle_as_laid_between_film_shortest_in_plane_bond_and_face_shortest_repeat_degrees": 0.0, "k_mesh": [5, 1, 1], "crystals": ["W₂C is indexed in Pbcn, with a = 4.710 Å, b = 6.064 Å, c = 5.195 Å, as DFT relaxed it. It started from the Materials Project's entry mp-2034, which PET-MAD relaxed first.", "NiAl is indexed in Pm-3m, with a = 2.857 Å, as DFT relaxed it. It started from the Crystallography Open Database's entry 9008802, which PET-MAD relaxed first."], "structure_relaxed_by_PET_MAD": {"cell_angstrom": [[0.0, 5.195, 0.0], [-23.036, 0.0, 0.0], [0.0, 0.0, 29.07]], "elements": ["W", "W", "W", "W", "W", "W", "C", "C", "C", "C", "C", "C", "C", "C", "C", "C", "C", "C", "W", "W", "W", "W", "W", "W", "W", "W", "W", "W", "W", "W", "W", "W", "W", "W", "W", "W", "W", "W", "W", "W", "W", "W", "C", "C", "C", "C", "C", "C", "C", "C", "C", "C", "C", "C", "W", "W", "W", "W", "W", "W", "W", "W", "W", "W", "W", "W", "W", "W", "W", "W", "W", "W", "W", "W", "W", "W", "W", "W", "C", "C", "C", "C", "C", "C", "C", "C", "C", "C", "C", "C", "W", "W", "W", "W", "W", "W", "W", "W", "W", "W", "W", "W", "W", "W", "W", "W", "W", "W", "Al", "Al", "Al", "Al", "Al", "Al", "Al", "Al", "Al", "Al", "Ni", "Ni", "Ni", "Ni", "Ni", "Ni", "Ni", "Ni", "Ni", "Ni", "Al", "Al", "Al", "Al", "Al", "Al", "Al", "Al", "Al", "Al", "Ni", "Ni", "Ni", "Ni", "Ni", "Ni", "Ni", "Ni", "Ni", "Ni", "Al", "Al", "Al", "Al", "Al", "Al", "Al", "Al", "Al", "Al", "Ni", "Ni", "Ni", "Ni", "Ni", "Ni", "Ni", "Ni", "Ni", "Ni", "Al", "Al", "Al", "Al", "Al", "Al", "Al", "Al", "Al", "Al", "Ni", "Ni", "Ni", "Ni", "Ni", "Ni", "Ni", "Ni", "Ni", "Ni"], "positions_angstrom": [[-4.642, 2.018, 5.8], [-12.321, 2.018, 5.8], [-19.999, 2.018, 5.8], [-0.802, 0.579, 5.801], [-8.481, 0.579, 5.801], [-16.16, 0.579, 5.801], [-6.541, 1.214, 5.5], [-14.22, 1.214, 5.5], [-21.899, 1.214, 5.5], [-2.702, 1.382, 5.501], [-10.38, 1.382, 5.501], [-18.059, 1.382, 5.501], [-4.028, 3.89, 6.342], [-11.707, 3.89, 6.342], [-19.386, 3.89, 6.342], [-0.188, 3.902, 6.342], [-7.867, 3.902, 6.342], [-15.546, 3.902, 6.342], [-5.946, 4.73, 6.638], [-13.625, 4.73, 6.638], [-21.304, 4.73, 6.638], [-2.106, 3.062, 6.638], [-9.785, 3.062, 6.638], [-17.464, 3.062, 6.638], [-3.294, 0.368, 7.41], [-10.972, 0.368, 7.41], [-18.651, 0.368, 7.41], [-7.132, 2.228, 7.411], [-14.811, 2.228, 7.411], [-22.49, 2.228, 7.411], [-4.407, 3.017, 8.35], [-12.086, 3.017, 8.35], [-19.765, 3.017, 8.35], [-0.568, 4.775, 8.35], [-8.247, 4.775, 8.35], [-15.926, 4.775, 8.35], [-5.637, 0.405, 9.237], [-13.316, 0.405, 9.237], [-20.995, 0.405, 9.237], [-1.797, 2.193, 9.237], [-9.476, 2.193, 9.237], [-17.155, 2.193, 9.237], [-3.704, 1.272, 9.292], [-11.383, 1.272, 9.292], [-19.062, 1.272, 9.292], [-7.544, 1.325, 9.292], [-15.223, 1.325, 9.292], [-22.902, 1.325, 9.292], [-1.036, 3.896, 10.202], [-8.715, 3.896, 10.202], [-16.394, 3.896, 10.202], [-4.876, 3.896, 10.202], [-12.554, 3.896, 10.202], [-20.233, 3.896, 10.202], [-2.965, 4.774, 10.249], [-10.644, 4.774, 10.249], [-18.322, 4.774, 10.249], [-6.804, 3.019, 10.249], [-14.483, 3.019, 10.249], [-22.162, 3.019, 10.249], [-0.298, 0.412, 11.172], [-7.97, 0.424, 11.182], [-15.65, 0.424, 11.175], [-4.138, 2.182, 11.145], [-11.809, 2.187, 11.175], [-19.51, 2.163, 11.165], [-1.529, 3.038, 12.077], [-9.22, 3.06, 12.085], [-16.885, 3.062, 12.108], [-5.385, 4.752, 12.065], [-13.042, 4.758, 12.086], [-20.743, 4.691, 12.124], [-2.711, 0.4, 12.926], [-10.357, 0.42, 12.963], [-18.058, 0.421, 12.954], [-6.518, 2.217, 12.955], [-14.208, 2.189, 12.992], [-21.907, 2.12, 12.996], [-0.799, 1.292, 13.009], [-8.439, 1.334, 13.019], [-16.123, 1.29, 13.009], [-4.616, 1.304, 12.969], [-12.274, 1.32, 13.014], [-19.997, 1.237, 13.001], [-4.21, 3.897, 15.682], [-11.944, 4.018, 15.832], [-19.613, 3.883, 15.823], [-0.605, 3.79, 15.911], [-8.07, 3.895, 15.882], [-15.771, 3.755, 15.775], [-23.108, 4.727, 13.923], [-7.636, 4.803, 13.949], [-15.282, 4.694, 13.857], [-3.763, 3.049, 13.833], [-11.432, 3.079, 13.899], [-19.257, 2.998, 13.868], [-5.092, 0.468, 14.803], [-12.749, 0.473, 14.842], [-20.418, 0.434, 14.916], [-1.286, 2.154, 14.839], [-8.889, 2.224, 14.849], [-16.657, 2.01, 14.852], [-6.092, 3.101, 15.457], [-13.826, 3.06, 15.521], [-21.574, 3.146, 15.423], [-2.39, 4.892, 15.479], [-9.947, 4.897, 15.496], [-17.664, 4.541, 15.363], [-22.882, 5.493, 16.837], [-20.638, 6.855, 17.451], [-25.197, 8.737, 17.626], [-30.068, 5.678, 16.863], [-27.542, 7.106, 17.281], [-32.223, 3.927, 17.7], [-36.759, 6.454, 17.496], [-34.282, 7.418, 16.607], [-39.102, 5.149, 17.381], [-41.398, 8.406, 17.52], [-22.956, 7.87, 17.517], [-20.629, 4.361, 17.496], [-25.233, 6.299, 17.558], [-30.027, 8.243, 17.666], [-27.586, 4.619, 17.422], [-32.263, 6.564, 17.576], [-36.933, 9.215, 17.751], [-34.63, 5.124, 17.486], [-38.957, 7.704, 17.387], [-41.405, 5.961, 17.45], [-24.068, 6.98, 19.549], [-21.769, 8.576, 19.506], [-26.395, 5.381, 19.503], [-31.019, 7.373, 19.584], [-28.685, 8.994, 19.502], [-33.31, 5.81, 19.546], [-37.893, 8.044, 19.577], [-35.562, 4.32, 19.603], [-40.202, 6.602, 19.479], [-42.495, 4.99, 19.523], [-21.821, 5.94, 19.383], [-42.504, 7.571, 19.48], [-24.061, 4.406, 19.536], [-28.707, 6.361, 19.398], [-26.44, 7.941, 19.469], [-30.958, 4.855, 19.488], [-35.55, 6.891, 19.534], [-33.335, 8.369, 19.566], [-37.922, 5.51, 19.54], [-40.159, 9.206, 19.47], [-22.904, 5.107, 21.55], [-20.6, 6.666, 21.55], [-25.207, 8.744, 21.55], [-29.814, 5.627, 21.55], [-27.511, 7.185, 21.55], [-32.118, 4.068, 21.55], [-36.725, 6.146, 21.55], [-34.422, 7.705, 21.55], [-39.029, 4.588, 21.55], [-41.333, 8.224, 21.55], [-22.904, 7.705, 21.55], [-20.6, 4.068, 21.55], [-25.207, 6.146, 21.55], [-29.814, 8.224, 21.55], [-27.511, 4.588, 21.55], [-32.118, 6.666, 21.55], [-36.725, 8.744, 21.55], [-34.422, 5.107, 21.55], [-39.029, 7.185, 21.55], [-41.333, 5.627, 21.55], [-24.055, 6.926, 23.57], [-21.752, 8.484, 23.57], [-26.359, 5.367, 23.57], [-30.966, 7.445, 23.57], [-28.663, 9.004, 23.57], [-33.27, 5.887, 23.57], [-37.877, 7.965, 23.57], [-35.574, 4.328, 23.57], [-40.181, 6.406, 23.57], [-42.484, 4.848, 23.57], [-21.752, 5.887, 23.57], [-42.484, 7.445, 23.57], [-24.055, 4.328, 23.57], [-28.663, 6.406, 23.57], [-26.359, 7.965, 23.57], [-30.966, 4.848, 23.57], [-35.574, 6.926, 23.57], [-33.27, 8.484, 23.57], [-37.877, 5.367, 23.57], [-40.181, 9.004, 23.57]]}, "structure_relaxed_by_DFT": {"cell_angstrom": [[0.0, 5.195, 0.0], [-23.036, 0.0, 0.0], [0.0, 0.0, 29.07]], "elements": ["W", "W", "W", "W", "W", "W", "C", "C", "C", "C", "C", "C", "C", "C", "C", "C", "C", "C", "W", "W", "W", "W", "W", "W", "W", "W", "W", "W", "W", "W", "W", "W", "W", "W", "W", "W", "W", "W", "W", "W", "W", "W", "C", "C", "C", "C", "C", "C", "C", "C", "C", "C", "C", "C", "W", "W", "W", "W", "W", "W", "W", "W", "W", "W", "W", "W", "W", "W", "W", "W", "W", "W", "W", "W", "W", "W", "W", "W", "C", "C", "C", "C", "C", "C", "C", "C", "C", "C", "C", "C", "W", "W", "W", "W", "W", "W", "W", "W", "W", "W", "W", "W", "W", "W", "W", "W", "W", "W", "Al", "Al", "Al", "Al", "Al", "Al", "Al", "Al", "Al", "Al", "Ni", "Ni", "Ni", "Ni", "Ni", "Ni", "Ni", "Ni", "Ni", "Ni", "Al", "Al", "Al", "Al", "Al", "Al", "Al", "Al", "Al", "Al", "Ni", "Ni", "Ni", "Ni", "Ni", "Ni", "Ni", "Ni", "Ni", "Ni", "Al", "Al", "Al", "Al", "Al", "Al", "Al", "Al", "Al", "Al", "Ni", "Ni", "Ni", "Ni", "Ni", "Ni", "Ni", "Ni", "Ni", "Ni", "Al", "Al", "Al", "Al", "Al", "Al", "Al", "Al", "Al", "Al", "Ni", "Ni", "Ni", "Ni", "Ni", "Ni", "Ni", "Ni", "Ni", "Ni"], "positions_angstrom": [[-4.642, 2.018, 5.8], [-12.321, 2.018, 5.8], [-19.999, 2.018, 5.8], [-0.802, 0.579, 5.801], [-8.481, 0.579, 5.801], [-16.16, 0.579, 5.801], [-6.541, 1.214, 5.5], [-14.22, 1.214, 5.5], [-21.899, 1.214, 5.5], [-2.702, 1.382, 5.501], [-10.38, 1.382, 5.501], [-18.059, 1.382, 5.501], [-4.028, 3.89, 6.342], [-11.707, 3.89, 6.342], [-19.386, 3.89, 6.342], [-0.188, 3.902, 6.342], [-7.867, 3.902, 6.342], [-15.546, 3.902, 6.342], [-5.946, 4.73, 6.638], [-13.625, 4.73, 6.638], [-21.304, 4.73, 6.638], [-2.106, 3.062, 6.638], [-9.785, 3.062, 6.638], [-17.464, 3.062, 6.638], [-3.294, 0.368, 7.41], [-10.972, 0.368, 7.41], [-18.651, 0.368, 7.41], [-7.132, 2.228, 7.411], [-14.811, 2.228, 7.411], [-22.49, 2.228, 7.411], [-4.407, 3.017, 8.35], [-12.086, 3.017, 8.35], [-19.765, 3.017, 8.35], [-0.568, 4.775, 8.35], [-8.247, 4.775, 8.35], [-15.926, 4.775, 8.35], [-5.637, 0.405, 9.237], [-13.316, 0.405, 9.237], [-20.995, 0.405, 9.237], [-1.797, 2.193, 9.237], [-9.476, 2.193, 9.237], [-17.155, 2.193, 9.237], [-3.704, 1.272, 9.292], [-11.383, 1.272, 9.292], [-19.062, 1.272, 9.292], [-7.544, 1.325, 9.292], [-15.223, 1.325, 9.292], [-22.902, 1.325, 9.292], [-1.036, 3.896, 10.202], [-8.715, 3.896, 10.202], [-16.394, 3.896, 10.202], [-4.876, 3.896, 10.202], [-12.554, 3.896, 10.202], [-20.233, 3.896, 10.202], [-2.965, 4.774, 10.249], [-10.644, 4.774, 10.249], [-18.322, 4.774, 10.249], [-6.804, 3.019, 10.249], [-14.483, 3.019, 10.249], [-22.162, 3.019, 10.249], [-0.298, 0.424, 11.153], [-7.97, 0.432, 11.164], [-15.644, 0.418, 11.144], [-4.133, 2.183, 11.124], [-11.804, 2.183, 11.15], [-19.505, 2.158, 11.147], [-1.542, 3.069, 12.08], [-9.235, 3.089, 12.109], [-16.916, 3.084, 12.122], [-5.408, 4.733, 12.073], [-13.062, 4.718, 12.107], [-20.781, 4.666, 12.129], [-2.719, 0.407, 12.926], [-10.36, 0.435, 12.98], [-18.08, 0.421, 12.971], [-6.524, 2.199, 12.944], [-14.22, 2.168, 12.994], [-21.924, 2.121, 13.001], [-0.828, 1.318, 12.995], [-8.455, 1.346, 13.009], [-16.157, 1.294, 12.963], [-4.637, 1.306, 12.942], [-12.295, 1.305, 12.983], [-20.031, 1.233, 12.975], [-4.155, 3.867, 15.7], [-11.923, 4.013, 15.808], [-19.588, 3.879, 15.803], [-0.577, 3.798, 15.882], [-8.023, 3.897, 15.877], [-15.748, 3.801, 15.782], [-23.119, 4.726, 13.878], [-7.614, 4.773, 13.88], [-15.313, 4.693, 13.81], [-3.773, 3.076, 13.779], [-11.444, 3.091, 13.832], [-19.245, 3.024, 13.812], [-5.042, 0.481, 14.795], [-12.724, 0.457, 14.822], [-20.364, 0.459, 14.906], [-1.3, 2.184, 14.823], [-8.861, 2.224, 14.86], [-16.614, 2.044, 14.816], [-6.047, 3.138, 15.395], [-13.829, 3.093, 15.447], [-21.555, 3.193, 15.352], [-2.367, 4.887, 15.432], [-9.923, 4.832, 15.427], [-17.664, 4.535, 15.331], [-22.95, 5.39, 17.026], [-20.671, 6.847, 17.396], [-25.241, 8.736, 17.587], [-30.039, 5.651, 16.895], [-27.567, 7.128, 17.28], [-32.232, 3.932, 17.666], [-36.762, 6.499, 17.455], [-34.252, 7.423, 16.561], [-39.117, 5.202, 17.338], [-41.425, 8.366, 17.464], [-22.961, 7.863, 17.425], [-20.641, 4.344, 17.444], [-25.244, 6.309, 17.483], [-30.062, 8.199, 17.563], [-27.628, 4.643, 17.383], [-32.255, 6.542, 17.502], [-36.946, 9.245, 17.668], [-34.634, 5.131, 17.411], [-38.967, 7.727, 17.329], [-41.439, 5.923, 17.416], [-24.087, 7.002, 19.472], [-21.797, 8.584, 19.434], [-26.426, 5.386, 19.432], [-31.031, 7.363, 19.508], [-28.708, 8.977, 19.419], [-33.31, 5.794, 19.474], [-37.913, 8.064, 19.502], [-35.569, 4.314, 19.522], [-40.222, 6.626, 19.419], [-42.527, 4.986, 19.461], [-21.846, 5.958, 19.324], [-42.536, 7.554, 19.428], [-24.074, 4.464, 19.431], [-28.747, 6.351, 19.302], [-26.451, 7.933, 19.425], [-30.967, 4.841, 19.432], [-35.543, 6.875, 19.466], [-33.366, 8.328, 19.48], [-37.922, 5.515, 19.474], [-40.196, 9.263, 19.362], [-22.914, 5.101, 21.47], [-20.611, 6.66, 21.47], [-25.218, 8.738, 21.47], [-29.825, 5.621, 21.47], [-27.522, 7.18, 21.47], [-32.129, 4.062, 21.47], [-36.736, 6.14, 21.47], [-34.433, 7.699, 21.47], [-39.04, 4.582, 21.47], [-41.344, 8.218, 21.47], [-22.914, 7.699, 21.47], [-20.611, 4.062, 21.47], [-25.218, 6.14, 21.47], [-29.825, 8.218, 21.47], [-27.522, 4.582, 21.47], [-32.129, 6.66, 21.47], [-36.736, 8.738, 21.47], [-34.433, 5.102, 21.47], [-39.04, 7.18, 21.47], [-41.344, 5.621, 21.47], [-24.066, 6.92, 23.491], [-21.763, 8.478, 23.491], [-26.37, 5.361, 23.491], [-30.977, 7.439, 23.491], [-28.674, 8.998, 23.491], [-33.281, 5.881, 23.491], [-37.888, 7.959, 23.491], [-35.584, 4.322, 23.491], [-40.192, 6.4, 23.491], [-42.495, 4.842, 23.491], [-21.763, 5.881, 23.491], [-42.495, 7.439, 23.491], [-24.066, 4.322, 23.491], [-28.674, 6.4, 23.491], [-26.37, 7.959, 23.491], [-30.977, 4.842, 23.491], [-35.584, 6.92, 23.491], [-33.281, 8.478, 23.491], [-37.888, 5.361, 23.491], [-40.192, 8.998, 23.491]]}, "run_times": ["search of a film's placings with PET-MAD (188 atoms): 200 s on 16 vCPUs (AMD EPYC).", "r²SCAN+rVV10 relaxation of a slab, 5 runs (80 to 188 atoms): 107 to 662 s each on 16 vCPUs (AMD EPYC)."]}